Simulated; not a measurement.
{"formula": "LaScO3", "space_group": "R-3c", "property": "elastic stiffness", "method": {"name": "r²SCAN, from the stresses under small strains with the atoms relaxed, at 0 K", "program": "dft", "known_error": "In our tests of r²SCAN on semiconductors and insulators without moments, the bulk modulus was typically 6% from the measured one (167 crystals), and the shear modulus 4%, mostly too high (57)."}, "notes": ["The remaining notes are on the crystal's structure and ground state.", "The gap in r²SCAN is typically 20 to 30% too narrow, by our tests."], "caution": "Some of these results are doubtful; see the notes after them.", "values": {"bulk_modulus_GPa": null, "shear_modulus_GPa": null, "young_modulus_GPa": null, "poisson_ratio": null, "elastically_stable": null, "elastic_constants_GPa": null, "density_g_per_cm3": 5.79}, "measured": ["Measured on LaScO3 (perovskite, Pnma): density 5.786 g/cm³ (from unit-cell volume)."], "structure": {"cell": {"a": 5.765, "c": 13.853}, "sites": [["La", "6a", 0, 0, 0.25], ["Sc", "6b", 0, 0, 0], ["O", "18e", 0.41, 0, 0.25]], "relaxed_in": "r²SCAN", "starting_structure": "a calculated one from the Open Quantum Materials Database"}, "ground_state": {"method": "r²SCAN", "program": "dft", "energy_above_hull_meV_per_atom": 22, "magnetic_order": "none"}, "notes_on_the_results": {"notes": ["A strain of about 1% moves atoms by up to 0.35 Å, and that cell ends about 3 meV per atom below the relaxed crystal. So the crystal is unstable, or only a small barrier keeps it from a lower structure, and there are no reliable elastic constants. Atoms of the site O move furthest, one of them roughly along [21−1], under the strain ε₃ = +1%, ε₄ = +0.7%, ε₅ = −1.3% (x along a and y in the plane of a and b).", "A linear fit to the stresses all the same gives, in GPa, C₁₁ = 266, C₁₂ = 105, C₁₃ = 149, C₃₃ = 176, C₄₄ = 97.4, C₁₄ = −8.4 (atoms relaxed under strains of about 1%, x along a and y in the plane of a and b). Hill's mean of those gives a bulk modulus of 166 GPa and a shear modulus of 64.3 GPa. These numbers may be far off, and don't count as results.", "That fit includes the lower structure's stress, so its numbers aren't this crystal's.", "The remaining notes are on the crystal's structure and ground state.", "The crystal lies 22 meV per atom above another structure of this formula, a measured one (COD 1532823) in space group Pnma."]}, "run_times": {"this_property": ["r²SCAN relaxation in a fixed cell for the elastic constants, 4 runs (10 atoms, 5×5×5 k-mesh): from 11 s (5 steps) to 16 s (7 steps) on 16 vCPUs (AMD EPYC), summing to 50 s."]}}